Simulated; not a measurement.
{"formula": "Ca3Cu3Zn", "space_group": "Cmcm", "property": "orbital make-up of the electronic states", "method": {"name": "r²SCAN, with Löwdin's projections of the states", "program": "our DFT code", "known_error": "In our tests on 61 crystals, our DFT code and VASP agreed within 0.05 eV on a centre and 1 point on a share nine times in ten, but another choice of orbitals often changes a share by 10 to 60% of itself, and typically moves a centre by 0.1 eV, or by 0.3 for an early metal's d and 0.7 for a metal's p."}, "notes": ["Our DFT code projects the states on free atoms' orbitals, made orthogonal by Löwdin's method, and our own script averages over energy, so counts and shares are approximate.", "A shell's centre is the mean energy of the middle 80% of its filled states, over all its element's atoms, and its marks are the means around their 10% and 90% points. Its count includes its share of the bonds, so a formally empty shell has one too.", "In our tests against measurement (in arXiv:1505.05245 and arXiv:2007.11150), r²SCAN put the d states of Zn and Cd 1.6 to 3.2 eV too high.", "Energies are from the Fermi level, and states are counted down to −12 eV, or −17 for Zn 3d. A shell may have gaps between its marks, so its centre is a mean and needn't be a level. Weight in a distant band can pull a mark far out, and the centre too.", "Densities of states are of both spins, and are converged to about 5%, except beside narrow peaks and in dips. Those at the Fermi level are averaged over about 0.1 eV, so beside a steep edge they take in its tail.", "The empty d shell of Ca is projected on for the shares, and not for the counts.", "The d shell of Ca is wide enough to take in part of the neighbours' states, so its weight at the Fermi level can be too high."], "caution": "Some of these results are doubtful; see the notes after them.", "values": {"filled_shells": {"Cu 3d": {"electrons_per_atom": 9.9, "centre_eV": -3.08, "lower_mark_eV": -3.6, "upper_mark_eV": -2.5}, "Zn 3d": {"electrons_per_atom": 10.0, "centre_eV": -7.35, "lower_mark_eV": -7.5, "upper_mark_eV": -7.2}}, "states_at_the_fermi_level_per_eV_per_atom": 0.51, "mean_states_per_eV_per_atom_in_ranges_from_the_fermi_level": {"−1.5 to 0 eV": 0.42, "−0.3 to 0 eV": 0.48, "0 to 0.3 eV": 0.53, "0 to 1.5 eV": 0.67}, "shares_at_the_fermi_level_percent": {"Ca 3d": 42, "Cu 3d": 6, "the rest": 52}, "states_at_the_fermi_level_per_eV_per_atom_of_its_element": {"Ca 3d": 0.5, "Cu 3d": 0.066, "Zn 3d": 0.007}}, "structure": {"cell": {"a": 4.214, "b": 10.643, "c": 13.43}, "sites": [["Ca", "4c", 0, 0.0113, 0.25], ["Ca", "8f", 0, 0.2755, 0.6053], ["Cu", "4c", 0, 0.3214, 0.25], ["Cu", "8f", 0, 0.4376, 0.0851], ["Zn", "4a", 0, 0, 0]], "relaxed_in": "r²SCAN", "starting_structure": "a guess, made by putting other elements into another crystal's structure, and relaxing or resizing it with learned potentials"}, "ground_state": {"method": "r²SCAN", "program": "our DFT code", "energy_above_hull_meV_per_atom": 0, "magnetic_order": "none"}, "notes_on_the_results": {"notes": ["Within 1.5 eV of the Fermi level the density of states, per eV and atom and averaged over about 0.1 eV, is highest (0.85) at +1.10 eV. Within 1.5 eV of the Fermi level it is lowest (0.36) at −0.85 eV.", "The rest of the states lies in shells that aren't named, such as most elements' outer s, or in no orbital, as between the atoms. At the Fermi level it is so large that the named shells are a poor description. Most metals' empty p shells aren't projected on, so their neighbours' counts and shares take in part of that weight.", "The remaining notes are on the crystal's structure and ground state.", "Learned potentials relaxed some other structures of this formula and put them higher, and DFT didn't calculate them, so one may still be lower."]}, "run_times": {"this_property": ["Our DFT code, r²SCAN single point with density of states, 2 runs (14 atoms, 243 k-points, 1,445-point k-mesh for the density of states): 39 to 88 s each on 16 vCPUs.", "Of these, the runs added for the analysis of the shells (methods run: r²SCAN) used 10 vCPU-minutes.", "Of these, the runs added for the analysis of the Fermi level (methods run: r²SCAN) used 23 vCPU-minutes.", "A calculation may also rest on runs that weren't added for it."]}}